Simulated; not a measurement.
{"property": "capture of carriers at a defect's level", "host": "silicon", "formula": "Si", "space_group": "Fd-3m", "defect": "an interstitial Tc", "symbol": "Tc_i", "level": "(+1/0)", "series": ["Capture at the levels of Tc_i in silicon", "Capture at the (+1/0) level of Tc_i in silicon, alone and with a neighbouring defect", "Capture at the (+1/0) level of interstitials in silicon", "Capture at the (+1/0) level of interstitial Tc, in several hosts"], "method": "Every value is calculated by DFT, and not measured, in our plane-wave PAW DFT code. Each is under its method's name: the screened hybrid HSE06; DD-r²SCAN, which is r²SCAN with a share of 1/ε∞ = 0.089 of unscreened exact exchange; the middle-range hybrid HISS; or plain r²SCAN, whose gap is too narrow. The cell has 216 sites, on r²SCAN's lattice, with a shifted 2×2×2 k-mesh and smooth cutoffs centred on 330 eV (HSE06 and HISS) and 480 eV (DD-r²SCAN and r²SCAN). Each charge's start came from a search of many sites, shapes and spins in r²SCAN and HSE06. HSE06 relaxed those starts. To find two states that a downhill path joins, one charge's structure is then given the other charge and relaxed. Each method relaxed both states at those spins, and followed each along the line through the minima, with closed shells kept unpolarised. Lower electronic states were searched for at both minima's structures, and not at the other points. The points take a looser SCF tolerance than the default, which moved a test's energy by under 0.2 meV. Where the carrier leaves its orbital on the defect, the difference of the two curves is extended as a straight line. Levels have Kumagai and Oba's correction (Phys. Rev. B 89, 195205), and count from that method's own band edges. Cross-sections follow Alkauskas, Yan and Van de Walle (Phys. Rev. B 90, 075202), on each method's anharmonic curves. All take HSE06's electron–phonon coupling with the bands within 26 meV of the edge, uncorrected for the cell's charge, and a point charge's Sommerfeld factor at HSE06's harmonic mean mass. That analysis is by our own code. There is no spin–orbit coupling, dispersion term, vibrational entropy or narrowing of the gap by vibrations.", "lab_check": {"result": "This kind missed most of the marks that were set before it was compared with measurements. Only its levels passed. The figures are HSE06's, mostly for Si, Ge and GaN, and no gate oxide or silicon nitride was checked.", "levels": "Passed in HSE06 and DD-r²SCAN, and missed in the other two. 55 of 57 were found, and missed by 0.13 eV on average (10% of the gap), and by up to 0.67. DD-r²SCAN's missed by 0.13, HISS's by 0.18 and r²SCAN's by 0.28. Differences within a host missed by 0.14 eV, which is 90% of their mean size, though those over 0.2 eV had the right sign in 93% of pairs. The only three in oxides (Ga₂O₃ and ZnO) were all about 0.4 eV too shallow (34 to 71% of their depth). HSE06's gaps of GaN and AlN are 8% too narrow, and the other hybrids' 5 to 16% too wide. Oxides' gaps may be further off.", "relaxation_energies": "Missed. 20 were too large by 0.17 eV on average (53% of the measured mean), as an offset and not a factor, and the other hybrids' were larger still. In GaN about 0.07 eV of that comes from how the measured ones are defined. Changes within a host were good to 28%, and those over 0.1 eV had the right sign in 96% of pairs. Ten phonon energies were 37% too low, largely as they leave out the ions beyond the cell.", "light": "Missed. All 16 energies were too low, by 0.45 eV on average (17%; DD-r²SCAN's missed by 12% and HISS's by 11%) and by up to 1.3 in ZnO, though changes over 0.2 eV within a host all had the right sign. Ten widths in GaN were within 11% on average, but their order was unreliable.", "cross_sections": "Missed badly. 30 of 44 got a value. The 16 that release under three times their relaxation energy were off by a median factor of 10, and by up to 10⁵. The other 14 were off by a median factor of about 6,000, and by up to 10¹⁰ or more, nearly all too low, as were all 7 at attractive centres.", "barriers": "Missed. The cross-sections' own had a value for only 11, which missed by 0.02 eV on average, or as much as their size. Of the 16 classical barriers on the curves, 8 were under 0.1 eV, and the rest were 0.12 to 2.3 eV. So a high barrier or a small cross-section here doesn't show that the real capture is slow."}, "known_error": "A random sample, of 69 levels of 25 defects, was repeated in HSE06 in a cell about twice as large, at one k-point. In gaps over 2 eV the levels moved by 0.3% of the gap on average, the relaxation energies by 1.5% of their mean and the barriers by 5% of theirs. In narrower gaps those were 1.3%, 7% and 27%, the last mostly in a few cases. Cross-sections typically moved under twofold, but at worst by over 10⁵ (in Ge). By the later, fuller set of those repeats, about one in nine distances between the minima, and one in seven Huang–Rhys factors, moved by 10% or more. Searching 26 crossings in all coordinates changed their barriers by about 20% of their mean, and lowered 5 by over 0.1 eV. In a small cell, VASP's HSE06 repeated 172 sums of the two relaxation energies to 0.3% of their mean in the wider gaps, and to 0.5% in the narrower. In one more it ended in another electronic state, and was 55% higher. A barrier that rests on an extended curve is rough. Searching 47 defects again, with three times the random moves, found a state that was over 0.1 eV lower at 5 of their 154 stable charges (3%), all in oxides.", "definitions": "Q is the mass-weighted distance along the straight line from the higher charge's minimum (x = 0) to the lower's (x = 1). A charge's relaxation energy is its energy at the other's structure above its own minimum. Its phonon energy is from the cell's curvature along Q about that minimum, and its Huang–Rhys factor counts the phonons in its relaxation. A barrier on the curves is the least classical energy at which the two states meet, with the carrier at its band's edge. Tunnelling or a crossing off the line can make a real activation energy far lower, and a repulsive centre's field adds to it. Marcus's is (released − λ)²/4λ, for the mean relaxation energy λ, where the two are within twofold. A capture is inverted if it releases more than the final charge's relaxation energy. Light's energies are vertical ones, between the level and that band's edge. They're given where they lie in the gap and both charges keep the carrier on the defect, and don't show that it glows. A width is at half height, for a Gaussian. It takes one vibration along the line for all those in the cell, and so is narrower than they would give wherever soft and stiff ones both take part. A cross-section is for direct capture by many phonons alone, into one final structure, and is the coefficient over √(3kT/m), with the density-of-states mass. It leaves out capture through excited or hydrogen-like states, other vibrations, Auger capture and light, so a real one can be far larger. The carrier is taken to be in its band, though many oxides trap holes by themselves. A host's atom between the sites, with an empty site beside it, has sometimes just swung aside by about 1 Å, with its bonds whole. A small v is a vacancy.", "band_gap_eV": {"HSE06": 1.14, "DD-r²SCAN": 1.15, "HISS": 1.42, "r²SCAN": 0.77}, "level_above_valence_band_eV": {"HSE06": 0.62, "DD-r²SCAN": 0.56, "HISS": 0.81, "r²SCAN": 0.37}, "distance_between_the_minima_u½Å": {"HSE06": 0.41, "DD-r²SCAN": 0.4, "HISS": 0.41, "r²SCAN": 0.39}, "longest_move_of_an_atom_Å": {"HSE06": 0.01, "DD-r²SCAN": 0.01, "HISS": 0.01, "r²SCAN": 0.01}, "states": [{"charge": 1, "net_spin_μB": 0, "structure_in_HSE06": "One Tc lies between the sites, with 10 Si at 2.44 to 2.73 Å.", "relaxation_energy_eV": {"HSE06": 0.02, "DD-r²SCAN": 0.02, "HISS": 0.02, "r²SCAN": 0.02}, "phonon_energy_meV": {"HSE06": 29, "DD-r²SCAN": 29, "HISS": 30, "r²SCAN": 29}, "Huang_Rhys_factor": {"HSE06": 0.57, "DD-r²SCAN": 0.55, "HISS": 0.61, "r²SCAN": 0.52}}, {"charge": 0, "net_spin_μB": 1, "structure_in_HSE06": "One Tc lies between the sites, with 10 Si at 2.44 to 2.73 Å.", "relaxation_energy_eV": {"HSE06": 0.02, "DD-r²SCAN": 0.02, "HISS": 0.02, "r²SCAN": 0.02}, "phonon_energy_meV": {"HSE06": 29, "DD-r²SCAN": 29, "HISS": 29, "r²SCAN": 29}, "Huang_Rhys_factor": {"HSE06": 0.57, "DD-r²SCAN": 0.55, "HISS": 0.6, "r²SCAN": 0.52}}], "electron_capture": {"reaction": "Tc_i(+1) + e⁻ → Tc_i(0)", "centre": "attractive", "energy_released_eV": {"HSE06": 0.52, "DD-r²SCAN": 0.59, "HISS": 0.61, "r²SCAN": 0.41}, "barrier_rests_on_an_extended_curve_in": "HSE06, DD-r²SCAN, HISS and r²SCAN", "barrier_on_the_curves_eV": {"HSE06": "over 2.5", "DD-r²SCAN": "over 2.5", "HISS": "over 2.5", "r²SCAN": 2.49}, "Marcus's_barrier_eV": {"HSE06": "over 2.5", "DD-r²SCAN": "over 2.5", "HISS": "over 2.5", "r²SCAN": "over 2.5"}, "emitted_light_eV": {"HSE06": 0.51, "DD-r²SCAN": 0.57, "HISS": 0.59, "r²SCAN": 0.39}, "its_width_at_0_K_eV": {"HSE06": 0.05, "DD-r²SCAN": 0.05, "HISS": 0.05, "r²SCAN": 0.05}, "absorbed_light_that_frees_the_carrier_eV": {"HSE06": 0.54, "DD-r²SCAN": 0.6, "HISS": 0.63, "r²SCAN": 0.42}, "doubts_on_the_cross_section": "In HSE06 the capture releases over three times its relaxation energy, where one vibration gives far too little, and other routes usually take over. An attractive centre often captures much faster through its hydrogen-like states.", "direct_multiphonon_cross_section_at_300_K_cm²": {"HSE06": "under 1e-24", "DD-r²SCAN": "under 1e-24", "HISS": "under 1e-24", "r²SCAN": "under 1e-24"}, "in_HSE06": {"coupling_eV_per_u½Å": 0.0059, "coupling_taken_at": "Tc_i(0)", "Sommerfeld_factor_at_300_K": 7.4}}, "hole_capture": {"reaction": "Tc_i(0) + h⁺ → Tc_i(+1)", "centre": "neutral", "energy_released_eV": {"HSE06": 0.62, "DD-r²SCAN": 0.56, "HISS": 0.81, "r²SCAN": 0.37}, "barrier_on_the_curves_eV": {"HSE06": "over 2.5", "DD-r²SCAN": "over 2.5", "HISS": "over 2.5", "r²SCAN": 2.1}, "Marcus's_barrier_eV": {"HSE06": "over 2.5", "DD-r²SCAN": "over 2.5", "HISS": "over 2.5", "r²SCAN": 2.04}, "emitted_light_eV": {"HSE06": 0.6, "DD-r²SCAN": 0.54, "HISS": 0.79, "r²SCAN": 0.35}, "its_width_at_0_K_eV": {"HSE06": 0.05, "DD-r²SCAN": 0.05, "HISS": 0.06, "r²SCAN": 0.05}, "absorbed_light_that_frees_the_carrier_eV": {"HSE06": 0.63, "DD-r²SCAN": 0.58, "HISS": 0.83, "r²SCAN": 0.38}, "doubts_on_the_cross_section": "In HSE06 the capture releases over three times its relaxation energy, where one vibration gives far too little, and other routes usually take over. The coupling along the line is very weak, as it is where symmetry forbids it, so other vibrations, or a band just past the edge, may carry the capture. The coupling is that of one of several orbitals of nearly the same energy, so the carrier's own may differ.", "direct_multiphonon_cross_section_at_300_K_cm²": {"HSE06": "under 1e-24", "DD-r²SCAN": "under 1e-24", "HISS": "under 1e-24", "r²SCAN": "under 1e-24"}, "in_HSE06": {"coupling_eV_per_u½Å": 0.0005, "coupling_taken_at": "Tc_i(+1)", "Sommerfeld_factor_at_300_K": 1.0}}, "agreement_between_methods": {"the_level_lies": {"in the gap's upper half": "HSE06 and HISS", "in the gap's lower half": "DD-r²SCAN and r²SCAN"}, "the_lower_barrier_on_the_curves_is": {"neither, within 0.05 eV or both too high": "HSE06, DD-r²SCAN and HISS", "the hole's": "r²SCAN"}, "the_electron's_capture_is": {"inverted": "HSE06, DD-r²SCAN, HISS and r²SCAN"}, "the_hole's_capture_is": {"inverted": "HSE06, DD-r²SCAN, HISS and r²SCAN"}, "range_of_λ_among_the_hybrids_as_percent_of_its_mean": 10}, "atoms_in_HSE06": {"orbital_that_takes_the_carrier": "By Löwdin's projections at x = 0.5 and one k-point, which can make like atoms differ, it has 41% on Tc1 (mostly d), 8% on Si1 (mostly p), 8% on Si3 (mostly p), 8% on Si2 (mostly p) and 8% on Si4 (mostly p), and 6% on the half of the atoms that is furthest from the defect.", "bonds_and_near_distances_that_change_most_Å_from_+1_to_0": ["Si10–Tc1 2.734 → 2.721", "Si7–Tc1 2.734 → 2.721", "Si14–Si1 2.336 → 2.327", "Si4–Si17 2.336 → 2.327", "Si15–Si2 2.336 → 2.327", "Si16–Si3 2.336 → 2.327"], "columns": "atom | place at x = 0, in Å from the defect's middle | move to x = 1, in Å | moments at x = 0 and 1, in μB", "nearest_atoms": ["Tc1 | 0.00 0.00 0.00 | 0.00 0.00 0.00 | 0.00 0.51", "Si1 | -1.41 -1.41 -1.41 | 0.00 0.01 0.00 | 0.00 0.06", "Si2 | 1.41 1.41 -1.41 | 0.00 -0.01 0.00 | 0.00 0.06", "Si3 | 1.41 -1.41 1.41 | 0.00 0.01 0.00 | 0.00 0.06", "Si4 | -1.41 1.41 1.41 | 0.00 -0.01 0.00 | 0.00 0.06", "Si5 | 0.00 0.00 -2.73 | 0.00 0.00 0.01 | 0.00 0.01", "Si6 | 2.73 0.00 0.00 | -0.01 0.00 0.00 | 0.00 0.01", "Si7 | 0.00 -2.73 0.00 | 0.00 0.01 0.00 | 0.00 0.00", "Si8 | -2.73 0.00 0.00 | 0.01 0.00 0.00 | 0.00 0.01", "Si9 | 0.00 0.00 2.73 | 0.00 0.00 -0.01 | 0.00 0.01", "Si10 | 0.00 2.73 0.00 | 0.00 -0.01 0.00 | 0.00 0.00", "Si11 | 2.73 -2.73 -2.73 | 0.00 0.01 0.00 | 0.00 0.00", "Si12 | -2.73 2.73 -2.73 | 0.00 -0.01 0.00 | 0.00 0.00", "Si13 | -2.73 -2.73 2.73 | 0.00 0.01 0.00 | 0.00 0.00", "Si14 | -2.76 -2.76 -2.76 | 0.01 0.01 0.01 | 0.00 0.01", "Si15 | 2.76 2.76 -2.76 | -0.01 -0.01 0.01 | 0.00 0.01", "Si16 | 2.76 -2.76 2.76 | -0.01 0.01 -0.01 | 0.00 0.01", "Si17 | -2.76 2.76 2.76 | 0.01 -0.01 -0.01 | 0.00 0.01"]}, "curves_in_HSE06": {"columns": "x | Q in u½Å | the cell's energy in eV above its own minimum, of Tc_i(+1) | of Tc_i(0). Brackets mark a point that the curve leaves out, as one charge's electrons are changing their state there or before it, and a dash one that wasn't obtained.", "points": ["-12.71 | -5.18 | 2.595 | –", "-9.28 | -3.78 | 1.396 | –", "-6.04 | -2.46 | 0.597 | –", "-2.90 | -1.18 | 0.139 | (0.209)", "0.00 | 0.00 | 0.000 | 0.016", "0.50 | 0.20 | 0.004 | 0.004", "1.00 | 0.41 | 0.017 | 0.000", "3.90 | 1.59 | 0.254 | 0.141", "6.98 | 2.85 | 0.818 | 0.602", "10.10 | 4.12 | 1.722 | 1.402", "13.37 | 5.45 | 3.027 | 2.602"]}, "host_crystal": {"primitive_cell_Å": ["0.0000 2.7221 -2.7221", "-2.7221 -2.7221 0.0000", "0.0000 2.7221 2.7221"], "supercell_matrix": [[-3, -6, -3], [-3, 0, 3], [-3, 0, -3]], "nearest_image_Å": 16.3, "means_over_directions_in_HSE06": {"optical_permittivity": 11.22, "static_permittivity": 11.2}, "masses_of_one_band_and_valley_in_HSE06": {"electron": {"density_of_states": 0.32, "harmonic_mean": 0.26}, "hole": {"density_of_states": 0.57, "harmonic_mean": 0.22}}}, "run_times": ["HSE06 relaxation and search for lower electronic states in our DFT code, 3 runs (217 atoms): 27 to 91 s each on one H200.", "HSE06 in our DFT code: both charges' relaxations, the points of both curves, and the searches for lower electronic states (217 atoms): 299 s on one H200.", "HSE06 relaxation of the perfect supercell, and band edges in the primitive cell, in our DFT code (216 atoms): 14 s on one H100.", "HSE06 electron–phonon couplings with the band edges in our DFT code (217 atoms): 320 s on one H200.", "DD-r²SCAN in our DFT code: both charges' relaxations, the points of both curves, and the searches for lower electronic states (217 atoms): 640 s on one H200.", "DD-r²SCAN relaxation of the perfect supercell, and band edges in the primitive cell, in our DFT code (216 atoms): 21 s on one H100.", "HISS in our DFT code: both charges' relaxations, the points of both curves, and the searches for lower electronic states (217 atoms): 539 s on one H200.", "HISS relaxation of the perfect supercell, and band edges in the primitive cell, in our DFT code (216 atoms): 37 s on one H200.", "r²SCAN in our DFT code: both charges' relaxations, the points of both curves, and the searches for lower electronic states (217 atoms): 3,092 s on 32 vCPUs (AMD EPYC).", "r²SCAN relaxation of the perfect supercell, and band edges in the primitive cell, in our DFT code (216 atoms): 62 s on 32 vCPUs (AMD EPYC)."]}